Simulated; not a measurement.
{"formula": "SrRhGa4Ge2", "space_group": "P4/mmm", "property": "relaxed structure and formation energy", "method": {"name": "r²SCAN", "program": "dft", "known_error": "On alloys and other crystals with few anions or none in our tests, it missed measured formation enthalpies by 0.05 eV per atom and volumes by 1.5% on average. Its competing phases and elements may have used any of our builds. Put on one zero, their energies agreed within 0.13 meV per atom in nine of ten, but about one magnetic run in fifty ended in another state."}, "notes": ["A learned potential took the relaxation's first steps, and DFT finished it. No distortion of lower symmetry was looked for, except any that an order of spins or orbitals brings, so the crystal may be unstable against one.", "The hull is built from a list of measured and predicted phases of these elements, in the same method. Most of those were relaxed by a learned potential and then loosely by DFT, which in a few left the potential's cell as it was.", "In our tests the cohesive energies of 22 transition metals missed by 0.4 eV per atom on average, and a compound carries its elements' errors in proportion.", "The states at the Fermi level are averaged over about 0.1 eV.", "The formation energy is relative to fcc Sr (ferromagnetic in r²SCAN, unlike the real metal; the moments lower that metal by about 8 meV per Sr atom), fcc Rh, α-Ga and diamond Ge.", "Our list of phases has no other structure of this formula, so none was compared."], "structure": {"cell": {"a": 4.308, "c": 8.326}, "sites": [["Sr", "1a", 0, 0, 0], ["Rh", "1b", 0, 0, 0.5], ["Ga", "4i", 0, 0.5, 0.3365], ["Ge", "2h", 0.5, 0.5, 0.1495]], "relaxed_in": "r²SCAN", "before_relaxation": {"source": "a calculated one, made by putting other elements into a structure from the Materials Project or the Crystallography Open Database and relaxing it with the learned potential PET-OMat", "space_group": "P4/mmm", "cell": {"a": 4.376, "c": 8.364}, "sites": [["Sr", "1a", 0, 0, 0], ["Rh", "1b", 0, 0, 0.5], ["Ga", "4i", 0, 0.5, 0.3362], ["Ge", "2h", 0.5, 0.5, 0.1481]]}}, "values": {"formation_energy_eV_per_atom": -0.459, "energy_above_hull_meV_per_atom": 27, "cohesive_energy_eV_per_atom": 3.75, "band_gap_eV": 0.0, "states_at_fermi_level_per_eV_per_atom": 0.23, "unenhanced_sommerfeld_coefficient_mJ_per_K2_per_mol_of_atoms": 0.54, "density_g_per_cm3": 6.61, "volume_Å3_per_atom": 19.32, "magnetic_order": "none", "dimensions_of_bonding": 3, "is_polar": false, "nearest_neighbours_Å": {"Ge–Ge": 2.49, "Rh–Ga": 2.55, "Sr–Ge": 3.29}, "neighbours": {"Sr": "8 Ge at 3.29 Å and 8 Ga at 3.53 Å", "Rh": "8 Ga at 2.55 Å [cube]", "Ga": "2 Rh at 2.55 Å, 2 Ge at 2.66 Å, 5 Ga (1 at 2.72 and 4 at 3.05 Å) and 2 Sr at 3.53 Å", "Ge": "1 Ge at 2.49 Å, 4 Ga at 2.66 Å and 4 Sr at 3.29 Å"}, "lowest_mixture_of_other_formulas": [{"formula": "SrGa2Ge3", "space_group": "Cmc2_1", "share_of_atoms": 0.375, "formation_energy_eV_per_atom": -0.362, "structure_is_by_analogy": true}, {"formula": "Rh3Ga5", "space_group": "P-1", "share_of_atoms": 0.333, "formation_energy_eV_per_atom": -0.633, "structure_is_from": "the Materials Project"}, {"formula": "SrGa4", "space_group": "I4/mmm", "share_of_atoms": 0.156, "formation_energy_eV_per_atom": -0.479, "structure_is_from": "the Materials Project"}, {"formula": "Sr3Ga4Ge6", "space_group": "C2/m", "share_of_atoms": 0.135, "formation_energy_eV_per_atom": -0.468, "structure_is_by_analogy": true}], "energy_above_that_mixture_meV_per_atom": 27}, "notes_on_the_results": {"notes": ["No moments survive from a start with parallel spins."]}, "run_times": {"relaxation_and_ground_state": ["The learned potential PET-MAD, first guess at the structure, which DFT may not use (8 atoms): 18 s on 4 vCPUs (AMD EPYC).", "r²SCAN single point, 4 runs (8 atoms): from 6 s (192 k-points, light settings) to 11 s (512 k-points) on 4 vCPUs (AMD EPYC), summing to 36 s.", "r²SCAN relaxation (8 atoms, 294 k-points, 5 steps): 21 s on 4 vCPUs (AMD EPYC).", "r²SCAN relaxation (8 atoms, 512 k-points, 4 steps): 10 s on 16 vCPUs (AMD EPYC).", "r²SCAN single point with band energies (8 atoms, 294 k-points, bands at 148 k-points): 14 s on 4 vCPUs (AMD EPYC).", "Together these used 8.6 vCPU-minutes."]}}